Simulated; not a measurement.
{"formula": "CoNb2Se4S2", "space_group": "C2/m", "property": "electric field gradients and quadrupole couplings", "method": {"name": "r²SCAN+rVV10", "program": "dft", "known_error": "In our tests on 74 crystals, none a known magnet or with a U, 83 quadrupole couplings lay typically 10% from the measured ones, but small ones can be far off, and in four salts with nearly degenerate d orbitals Fe's Mössbauer splittings were mostly 1.6 to 3 times too large."}, "notes": ["The gradients are for atoms at rest. Vzz is the tensor's principal value of largest size. A coupling is the size of eQVzz/h, for the isotope's tabulated quadrupole moment Q (Stone, IAEA, INDC(NDS)-0833, 2021). A site's number counts its element's sites in the structure's order.", "The gradients are those of the magnetic state, whose order, uneven filling of the orbitals or slight distortion can give a site a gradient or an asymmetry that the structure's symmetry forbids. Where it makes a site's atoms differ, the largest is given. An NQR line leaves out the hyperfine field of that order, which would split it.", "The remaining notes are on the crystal's structure and ground state.", "Without a U, r²SCAN+rVV10 can turn an insulating sulfide or selenide with moments into a metal, as r²SCAN did GaV₄S₈ in our tests, though most such metals had no gap in HSE06 either.", "r²SCAN+rVV10 can give a metal moments that are too large, or that the real one lacks, and can choose the wrong order."], "caution": "Some of these results are doubtful; see the notes after them.", "structure": {"cell": {"a": 12.403, "b": 3.331, "c": 10.046, "beta": 116.2}, "sites": [["Co", "2a", 0, 0, 0], ["Nb", "4i", 0.327, 0, 0.7187], ["Se", "4i", 0.0042, 0, 0.7701], ["Se", "4i", 0.3415, 0, 0.4557], ["S", "4i", 0.1964, 0, 0.1145]], "relaxed_in": "r²SCAN+rVV10", "starting_structure": "a calculated one from the Open Quantum Materials Database"}, "values": {"sites": {"Co": {"Vzz_1e21_V_per_m2": -5.41, "asymmetry": 0.11, "isotope": "59Co", "quadrupole_coupling_size_MHz": 54.9, "highest_NQR_line_MHz": 11.8}, "Nb": {"Vzz_1e21_V_per_m2": 3.46, "asymmetry": 0.29, "Vzz_axis": "at 81° to its shortest bond (to S)", "isotope": "93Nb", "quadrupole_coupling_size_MHz": 26.7, "highest_NQR_line_MHz": 4.43}, "Se1": {"Vzz_1e21_V_per_m2": -13.5, "asymmetry": 0.2}, "Se2": {"Vzz_1e21_V_per_m2": -4.23, "asymmetry": 0.35}, "S": {"Vzz_1e21_V_per_m2": 3.7, "asymmetry": 0.53, "isotope": "33S", "quadrupole_coupling_size_MHz": 6.2, "highest_NQR_line_MHz": 3.24}}}, "ground_state": {"method": "r²SCAN+rVV10", "program": "dft", "energy_above_hull_meV_per_atom": 76, "magnetic_order": "antiferromagnetic", "kind_of_order_is_decided_in_this_method": false}, "notes_on_the_results": {"notes": ["By Löwdin's projections, Nb's d orbitals hold 4.01 electrons, and dxy + dx²−y² − (dxz + dyz)/2 − dz² is +0.05, with z along the axis of Vzz. These counts move charge from anions to cations, so they compare only between sites with like neighbours, and to about 0.03 electron. A positive imbalance makes Vzz more positive, but uneven p orbitals, which aren't counted, often outweigh it.", "At Co, Se1, Se2 and S, a coarser mesh of k-points may change the gradient by up to a quarter, or by 0.04 × 10²¹ V/m² where it is small.", "The remaining notes are on the crystal's structure and ground state.", "The magnetic order is undecided, since the lowest states are too close to rank with confidence."]}, "run_times": {"this_property": ["r²SCAN+rVV10 single point with electric field gradients, 2 runs (18 atoms, spin-polarised): 75 s (240 k-points) and 1.7 min (640 k-points) on 16 vCPUs (AMD EPYC).", "r²SCAN+rVV10 single point (18 atoms, 270 k-points, spin-polarised): 85 s on 16 vCPUs (AMD EPYC).", "Together these used 70 vCPU-minutes."]}}